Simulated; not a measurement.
{"formula": "InSbS4", "space_group": "Imma", "property": "infrared spectrum", "method": {"name": "r²SCAN, from the harmonic vibrations at Γ and the Born charges", "program": "dft", "known_error": "In our tests of r²SCAN on 200 measured infrared and Raman lines of 41 crystals, half of the frequencies were within 1.6% and nine in ten within 7%, soft ones worst, but no intensity was compared with a measurement."}, "notes": ["By symmetry, the optical modes are 4Ag + 2B1g + 3B2g + 3B3g, seen in Raman spectra alone; 7B1u + 5B2u + 5B3u, seen in infrared spectra alone; and 4Au, seen in neither.", "Only a few kinds of bond are examined in naming a mode's motion, so it may also stretch others.", "The lines are at their harmonic, transverse frequencies. Stability away from Γ wasn't calculated. Intensities are areas, averaged over directions and for a mole of the formula as it's written. A relative one has the largest as 100, and is null where symmetry forbids the line. Brackets give the direction of the field that is absorbed. Only the main shares of the kinetic energy are given.", "The values leave out spin–orbit coupling."], "caution": "Some of these results are doubtful; see the notes after them.", "values": {"infrared_active_lines": 17, "strongest_line_cm-1": null}, "structure": {"cell": {"a": 7.284, "b": 7.559, "c": 10.475}, "sites": [["In", "4a", 0, 0, 0], ["Sb", "4c", 0.25, 0.25, 0.25], ["S", "8h", 0, 0.0116, 0.2543], ["S", "8i", 0.249, 0.25, 0.0126]], "relaxed_in": "r²SCAN", "starting_structure": "a calculated one from the Alexandria database"}, "ground_state": {"method": "r²SCAN", "program": "dft", "energy_above_hull_meV_per_atom": 73, "magnetic_order": "none"}, "notes_on_the_results": {"notes": ["In r²SCAN the gap is only 0.29 eV, under the 0.3 eV that we ask of an infrared spectrum. So the spectrum's numbers are only as calculated, and none but the number of lines counts as a value.", "The Born charges, as means over directions and each element's atoms, are 3.17 for In, 4.05 for Sb and −1.81 for S. A line's dipole needn't follow from the mean Born charges, since their principal values run from 1.76 to 5.22 for In, from 2.50 to 6.60 for Sb and from −2.69 to −1.08 for S.", "The remaining notes are on the crystal's structure and ground state.", "In r²SCAN, a gap as narrow as this crystal's is often half the real one, or less."]}, "run_times": {"this_property": ["r²SCAN DFPT Γ-point phonons, permittivity and Born charges with their ground state (12 atoms, 5×5×5 k-mesh, further k-points of its own for the field's response): 2.6 min on 16 vCPUs (Intel Xeon)."]}}